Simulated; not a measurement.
{"formula": "Ca2Zn2Al", "space_group": "C2/m", "property": "orbital make-up of the electronic states", "method": {"name": "r²SCAN, with Löwdin's projections of the states", "program": "our DFT code", "known_error": "In our tests on 61 crystals, our DFT code and VASP agreed within 0.05 eV on a centre and 1 point on a share nine times in ten, but another choice of orbitals often changes a share by 10 to 60% of itself, and typically moves a centre by 0.1 eV, or by 0.3 for an early metal's d and 0.7 for a metal's p."}, "notes": ["Our DFT code projects the states on free atoms' orbitals, made orthogonal by Löwdin's method, and our own script averages over energy, so counts and shares are approximate.", "A shell's centre is the mean energy of the middle 80% of its filled states, over all its element's atoms, and its marks are the means around their 10% and 90% points. Its count includes its share of the bonds, so a formally empty shell has one too.", "In our tests against measurement (in arXiv:1505.05245 and arXiv:2007.11150), r²SCAN put the d states of Zn and Cd 1.6 to 3.2 eV too high.", "Energies are from the Fermi level, and states are counted down to −17 eV. A shell may have gaps between its marks, so its centre is a mean and needn't be a level. Weight in a distant band can pull a mark far out, and the centre too.", "Densities of states are of both spins, and are converged to about 5%, except beside narrow peaks and in dips. Those at the Fermi level are averaged over about 0.1 eV, so beside a steep edge they take in its tail.", "The rest of the states lies in shells that aren't named, such as most elements' outer s, or in no orbital, as between the atoms. Most metals' empty p shells aren't projected on, so their neighbours' counts and shares take in part of that weight.", "The empty d shell of Ca is projected on for the shares, and not for the counts.", "The d shell of Ca is wide enough to take in part of the neighbours' states, so its weight at the Fermi level can be too high."], "caution": "The crystal's structure or ground state is in some doubt; see the notes after the results.", "structure": {"cell": {"a": 11.192, "b": 4.392, "c": 10.812, "beta": 118.38}, "sites": [["Ca", "4i", 0.0023, 0, 0.3311], ["Ca", "4i", 0.1926, 0, 0.1101], ["Zn", "4i", 0.3653, 0, 0.4421], ["Zn", "4i", 0.4958, 0, 0.1175], ["Al", "4i", 0.2741, 0, 0.6344]], "relaxed_in": "r²SCAN", "starting_structure": "a calculated one from the Alexandria database"}, "values": {"filled_shells": {"Zn 3d": {"electrons_per_atom": 10.0, "centre_eV": -7.35, "lower_mark_eV": -7.6, "upper_mark_eV": -7.1}, "Al 3p": {"electrons_per_atom": 3.4, "centre_eV": -2.12, "lower_mark_eV": -5.7, "upper_mark_eV": -0.4}}, "states_at_the_fermi_level_per_eV_per_atom": 0.55, "mean_states_per_eV_per_atom_in_ranges_from_the_fermi_level": {"−1.5 to 0 eV": 0.5, "−0.3 to 0 eV": 0.54, "0 to 0.3 eV": 0.52, "0 to 1.5 eV": 0.56}, "shares_at_the_fermi_level_percent": {"Ca 3d": 43, "Al 3p": 23, "Zn 3d": 1, "the rest": 34}, "states_at_the_fermi_level_per_eV_per_atom_of_its_element": {"Ca 3d": 0.59, "Zn 3d": 0.009, "Al 3p": 0.63}}, "ground_state": {"method": "r²SCAN", "program": "our DFT code", "energy_above_hull_meV_per_atom": 24, "magnetic_order": "none"}, "notes_on_the_results": {"notes": ["Within 1.5 eV of the Fermi level the density of states, per eV and atom and averaged over about 0.1 eV, is highest (0.67) at +1.15 eV. Within 1.5 eV of the Fermi level it is lowest (0.37) at −1.35 eV.", "The remaining notes are on the crystal's structure and ground state.", "The crystal lies 24 meV per atom above another structure of this formula, one built by analogy with a form of Ca₂Cu₂Ga, in space group Immm."]}, "run_times": {"this_property": ["Our DFT code, r²SCAN single point with density of states, 2 runs (10 atoms, 9×9×9 k-mesh, 17×17×17 k-mesh for the density of states): 98 s to 1.7 min each on 16 vCPUs (AMD EPYC).", "Of these, the runs added for the analysis of the shells (methods run: r²SCAN) used 26 vCPU-minutes.", "Of these, the runs added for the analysis of the Fermi level (methods run: r²SCAN) used 27 vCPU-minutes.", "A calculation may also rest on runs that weren't added for it."]}}